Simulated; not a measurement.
{"formula": "C23H27BrO4", "space_group": "P1", "property": "Bader charges", "method": {"name": "r²SCAN+rVV10, with Bader's analysis of the density", "program": "our DFT code", "known_error": "In our tests on over 100 crystals, our DFT code's and VASP's mean charges of an element differed by 0.01 e in the median, and by about 0.3 e at most, in perchlorates, where our DFT code's match a calculation with all the electrons."}, "notes": ["Sites are numbered by element in the order of the structure's list, and are given only where an element's atoms differ by 0.05 e or more.", "A Bader charge is not an oxidation state: in a salt it's usually smaller, and in an alloy it also counts how the atoms share the space.", "Our own script averages the atoms' charges, and gives any maximum of the density on a bond between two like atoms of a non-metal or metalloid to those atoms.", "The remaining notes are on the crystal's structure and ground state.", "In a crystal of molecules, the gap in r²SCAN+rVV10 was typically 35 to 45% narrower than by G₀W₀ in our tests."], "structure": {"cell": {"a": 6.481, "b": 9.087, "c": 10.257, "alpha": 65.06, "beta": 73.6, "gamma": 69.78}, "sites": [["C", "1a", 0, 0, 0], ["C", "1a", -0.0103, 0.184, 0.9535], ["C", "1a", 0.0156, 0.8072, 0.8102], ["C", "1a", 0.0717, 0.6194, 0.136], ["C", "1a", 0.1068, 0.7141, 0.2164], ["C", "1a", 0.088, 0.9686, 0.2494], ["C", "1a", 0.129, 0.8947, 0.1333], ["C", "1a", 0.1806, 0.2192, 0.9397], ["C", "1a", 0.21, 0.9294, 0.9019], ["C", "1a", 0.2225, 0.7736, 0.8725], ["C", "1a", 0.2482, 0.61, 1.0042], ["C", "1a", 0.2629, 0.348, 0.528], ["C", "1a", 0.299, 0.4525, 0.5817], ["C", "1a", 0.3433, 0.9092, 0.0155], ["C", "1a", 0.3892, 0.0795, 0.9728], ["C", "1a", 0.419, 0.7562, 0.7505], ["C", "1a", 0.4204, 0.3028, 0.4182], ["C", "1a", 0.4935, 0.5072, 0.528], ["C", "1a", 0.5454, 0.6134, 0.5852], ["C", "1a", 0.6106, 0.3618, 0.3585], ["C", "1a", 0.6467, 0.4629, 0.4156], ["C", "1a", 0.7748, 0.3138, 0.9249], ["C", "1a", 0.8218, -0.0168, 0.6133], ["H", "1a", 0.0746, 0.4909, 0.2121], ["H", "1a", 0.1084, 0.0955, 0.2055], ["H", "1a", 0.1142, 0.3026, 0.5709], ["H", "1a", 0.2015, 0.8878, 0.3287], ["H", "1a", 0.2456, 0.5105, 0.9722], ["H", "1a", 0.2583, 0.6424, 0.2656], ["H", "1a", 0.1754, 0.491, 0.6652], ["H", "1a", 0.1871, 0.348, 0.9065], ["H", "1a", 0.2423, 1.0268, 0.796], ["H", "1a", 0.4135, 0.577, 0.0325], ["H", "1a", 0.415, 0.8754, 0.6593], ["H", "1a", 0.4532, 0.0816, 0.0602], ["H", "1a", 0.4938, 0.8055, 0.0369], ["H", "1a", 0.522, 0.0985, 0.8778], ["H", "1a", 0.5779, 0.7097, 0.7896], ["H", "1a", 0.6458, 0.291, 1.0214], ["H", "1a", 0.7293, 0.3272, 0.2712], ["H", "1a", 0.6584, 0.0252, 0.6729], ["H", "1a", 0.7946, 0.5088, 0.374], ["H", "1a", 0.7937, 0.4397, 0.8934], ["H", "1a", 0.7109, 0.3098, 0.8384], ["H", "1a", 0.8292, 0.8715, 0.5952], ["H", "1a", 0.8545, 0.0833, 0.5109], ["H", "1a", 0.8404, -0.0209, 0.0068], ["H", "1a", 0.9064, 0.6735, 0.1039], ["H", "1a", 0.9185, 0.9717, 0.3091], ["H", "1a", 0.9699, 0.7159, 0.3076], ["O", "1a", 0.3938, 0.6389, 0.6985], ["O", "1a", 0.7064, 0.6709, 0.5363], ["O", "1a", 0.8903, 0.7176, 0.8548], ["O", "1a", 0.9938, 0.9492, 0.6928], ["Br", "1a", 0.3747, 0.1547, 0.3491]], "relaxed_in": "r²SCAN+rVV10", "starting_structure": "a measured one from the Crystallography Open Database"}, "values": {"mean_charges_e": {"C": 0.17, "H": 0.03, "O": -1.19, "Br": -0.08}, "charges_of_unlike_sites_e": {"C1": -0.01, "C2": -0.04, "C3": 1.63, "C4": 0.02, "C5": 0.01, "C6": -0.03, "C7": 0.05, "C8": -0.07, "C9": 0.0, "C10": 0.06, "C11": 0.02, "C12": 0.02, "C13": -0.01, "C14": 0.01, "C15": 0.02, "C16": 0.42, "C17": -0.13, "C18": -0.02, "C19": 1.63, "C20": 0.01, "C21": -0.02, "C22": -0.02, "C23": 0.42, "H1": -0.01, "H2": 0.01, "H3": 0.08, "H4": -0.01, "H5": 0.02, "H6": -0.01, "H7": 0.11, "H8": 0.03, "H9": 0.01, "H10": 0.0, "H11": 0.06, "H12": 0.0, "H13": 0.01, "H14": 0.0, "H15": 0.1, "H16": 0.02, "H17": 0.08, "H18": 0.03, "H19": 0.1, "H20": 0.04, "H21": 0.01, "H22": 0.09, "H23": 0.05, "H24": 0.01, "H25": 0.01, "H26": 0.01, "H27": 0.03, "O1": -1.15, "O2": -1.22, "O3": -1.24, "O4": -1.16}, "mean_basin_volumes_Å3": {"C": 8.8, "H": 6.7, "O": 16.5, "Br": 37.9}}, "ground_state": {"method": "r²SCAN+rVV10", "program": "our DFT code", "energy_above_hull_meV_per_atom": 181, "magnetic_order": "none"}, "notes_on_the_results": {"notes": ["The basins leave out 4% of the cell, where the density is under 0.001 electrons per bohr³.", "The remaining notes are on the crystal's structure and ground state.", "Its volume ends 7% smaller than in the measured structure from which it began. The calculation leaves out thermal and zero-point expansion."]}, "run_times": {"this_property": ["Our DFT code, r²SCAN+rVV10 single point with Bader charges (55 atoms, 80 k-points): 55 s on 16 vCPUs (AMD EPYC)."]}}